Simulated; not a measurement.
{"formula": "CaEu2AsBr3", "space_group": "P4/mmm", "property": "electric field gradients and quadrupole couplings", "method": {"name": "r²SCAN+rVV10", "program": "dft", "known_error": "In our tests on 74 crystals, none a known magnet or with a U, 83 quadrupole couplings lay typically 10% from the measured ones, but small ones can be far off, and in four salts with nearly degenerate d orbitals Fe's Mössbauer splittings were mostly 1.6 to 3 times too large."}, "notes": ["The gradients are for atoms at rest. Vzz is the tensor's principal value of largest size. A coupling is the size of eQVzz/h, for the isotope's tabulated quadrupole moment Q (Stone, IAEA, INDC(NDS)-0833, 2021). A site's number counts its element's sites in the structure's order.", "Spin–orbit coupling is left out, which can move the gradients at and beside Eu. In our tests it moved some heavy elements' by next to nothing, and Bi's in Bi₂Se₃ by over half.", "We haven't compared a gradient at Eu with measurement, so the known error doesn't cover it.", "The gradients are those of the magnetic state, whose order, uneven filling of the orbitals or slight distortion can give a site a gradient or an asymmetry that the structure's symmetry forbids. Where it makes a site's atoms differ, the largest is given. An NQR line leaves out the hyperfine field of that order, which would split it.", "The remaining notes are on the crystal's structure and ground state.", "r²SCAN can make the volume of a compound of divalent Eu 5% too small."], "caution": "Some of these results are doubtful; see the notes after them.", "values": {"sites": {"Ca": {"Vzz_1e21_V_per_m2": -4.18, "asymmetry": 0.0, "isotope": "43Ca", "quadrupole_coupling_size_MHz": 4.12, "highest_NQR_line_MHz": 0.883}, "Eu": {"Vzz_1e21_V_per_m2": -17.5, "asymmetry": 0.08, "isotope": "151Eu", "quadrupole_coupling_size_MHz": 382, "highest_NQR_line_MHz": 114}, "As": {"Vzz_1e21_V_per_m2": 3.81, "asymmetry": 0.0, "isotope": "75As", "quadrupole_coupling_size_MHz": 28.7, "highest_NQR_line_MHz": 14.3}, "Br1": {"Vzz_1e21_V_per_m2": -8.25, "asymmetry": 0.0, "Vzz_axis": "along c", "isotope": "79Br", "quadrupole_coupling_size_MHz": 61.5, "highest_NQR_line_MHz": 30.8}, "Br2": {"Vzz_1e21_V_per_m2": -9.57, "asymmetry": 0.53, "Vzz_axis": "at right angles to c", "isotope": "79Br", "quadrupole_coupling_size_MHz": 71.4, "highest_NQR_line_MHz": 37.3}}}, "structure": {"cell": {"a": 6.041, "c": 6.001}, "sites": [["Ca", "1a", 0, 0, 0], ["Eu", "2e", 0, 0.5, 0.5], ["As", "1b", 0, 0, 0.5], ["Br", "1d", 0.5, 0.5, 0.5], ["Br", "2f", 0, 0.5, 0]], "relaxed_in": "r²SCAN+rVV10", "starting_structure": "a calculated one from the Open Quantum Materials Database"}, "ground_state": {"method": "r²SCAN+rVV10", "program": "dft", "energy_above_hull_meV_per_atom": 17, "magnetic_order": "ferromagnetic", "kind_of_order_is_decided_in_this_method": false}, "notes_on_the_results": {"notes": ["By Löwdin's projections, Br1's p orbital along the axis of Vzz holds 1.84 electrons, and the two across it 1.74 each on average; Br2's p orbital along the axis of Vzz holds 1.87 electrons, and the two across it 1.77 each on average. These counts move charge from anions to cations, so they compare only between sites with like neighbours, and to about 0.03 electron. In our tests an imbalance of under 0.2 electron followed the gradient poorly.", "At Ca, Eu and As, a coarser mesh of k-points may change the gradient by up to a quarter, or by 0.04 × 10²¹ V/m² where it is small.", "The remaining notes are on the crystal's structure and ground state.", "The magnetic order is undecided, since the lowest states are too close to rank with confidence.", "r²SCAN puts europium's filled 4f states too high, which often closes a gap, and then makes its magnetic order unreliable. In that functional the crystal's electrons nearly fill whole bands, so the real one may well be a semiconductor.", "r²SCAN+rVV10 can choose the wrong magnetic order in a metal."]}, "run_times": {"this_property": ["r²SCAN+rVV10 single point with electric field gradients, 2 runs (7 atoms, spin-polarised): 49 s (864 k-points) and 2.2 min (1,764 k-points) on 16 vCPUs (Intel Xeon).", "r²SCAN+rVV10 single point (7 atoms, 392 k-points, spin-polarised): 28 s on 16 vCPUs (Intel Xeon).", "Together these used 55 vCPU-minutes."]}}